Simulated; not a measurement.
{"formula": "LiCuVO4", "space_group": "Imma", "property": "the electronic and static permittivities, Born charges and optical vibrations at Γ", "method": {"name": "the dielectric response, starting from the crystal as relaxed in PBE", "program": "our DFT code", "run_in": "PBE", "as_run": ["Our DFT code calculated the response to a field and the vibrations at Γ by perturbation theory in PBE, for the relaxed crystal, in its magnetic order and averaged over that order's domains."], "by_quantity": ["birefringence: PBE, of the electrons alone, at long wavelengths; in size", "refractive index: PBE, of the electrons alone, at long wavelengths"], "in_general": "Perturbation theory gives the electronic permittivity and, except in most magnets, the Born charges. Where it can't take the ground state's functional, another stands in. Harmonic vibrations give the ions' part. Against measurements, r²SCAN's electronic permittivity was typically 5% off (HSE06's 2%), at worst 31% high or 66% low, and the top frequency 3%. Across 120 crystals, r²SCAN's static permittivity was typically 4% off below 20, and 21% above. Our DFT code gives the electrons' response and force constants. A repeat uses VASP. Our own scripts take slopes where runs give only forces or Berry phases, impose symmetry and sum rules, find the modes, and apply Gonze and Lee's formulas.", "caveats": ["In our tests r²SCAN's ε∞ was 7% above measurement in GaAs, but 29% in Cu₂O, whose band edge has d states."]}, "notes": ["Our DFT code calculated the response to a field and the vibrations at Γ by perturbation theory in PBE, for the relaxed crystal, in its magnetic order and averaged over that order's domains."], "caution": "Some of these results are doubtful; see the notes after them.", "values": {"electronic_permittivity": 6.58, "static_permittivity": 17.9, "refractive_index": 2.565, "birefringence": 0.698, "lowest_optical_vibration_at_Γ_in_cm⁻¹": 85, "highest_vibration_at_Γ_without_the_longitudinal_shift_in_cm⁻¹": 866, "highest_vibration_at_Γ_with_the_longitudinal_shift_in_cm⁻¹": 900}, "structure": {"cell": {"a": 5.662, "b": 5.762, "c": 9.212}, "sites": [["Li", "4c", 0.25, 0.25, 0.25], ["Cu", "4a", 0, 0, 0], ["V", "4e", 0, 0.25, 0.617], ["O", "8h", 0, 0.0126, 0.722], ["O", "8i", 0.236, 0.25, -0.0047]], "relaxed_in": "PBE", "starting_structure": "a measured one from the Crystallography Open Database"}, "notes_on_the_results": {"notes": ["Electronic permittivity ε∞, with the ions held: 7.10 along a, 8.06 along b and 4.58 along c, with a mean of 6.58. Well below the gap and above the vibrations, the mean gives a refractive index of 2.565, and the birefringence is 0.698. In PBE, whose gaps are usually too narrow, the least direct gap is only 0.80 eV, so the index and the figures that follow from it may be too large. In our tests r²SCAN's ε∞ was 7% above measurement in GaAs, but 29% in Cu₂O, whose band edge has d states.", "Born charges in e, as means over directions: Li +1.36 (principal values +0.88, +1.51 and +1.69), Cu +2.00 (principal values +1.16, +2.25 and +2.59), V +3.85 (principal values +3.10, +3.22 and +5.24), O1 −1.59 (principal values −2.96, −0.91 and −0.90), O2 −2.01 (principal values −3.99, −1.30 and −0.76).", "Static permittivity, with the ions free and the cell held: 16.2 along a, 14.0 along b and 23.6 along c, with a mean of 17.9. Of the 11.4 that the ions add to the mean, 4.54 comes from the vibration at 120 cm⁻¹ (kinetic energy 46% Cu, 22% O, 18% Li and 14% V), 1.51 from that at 583 cm⁻¹ (68% O and 31% V) and 1.32 from that at 303 cm⁻¹ (88% Li). The lowest vibration that adds 0.1 or more is at 85 cm⁻¹ (89% Li), and adds 0.89. The polar vibrations' mean frequency, weighted by what each adds and taken over inverse squares, is 148 cm⁻¹.", "Optical vibrations at Γ, without the longitudinal shift, run from 85 to 866 cm⁻¹, and number 39. The lowest one's kinetic energy is 89% Li, and the highest one's 84% O and 16% V. With the field that a long polar wave brings, the highest frequency in any direction is 900 cm⁻¹."], "on_the_method": {"caveats": ["In PBE, whose gaps are usually too narrow, the least direct gap is only 0.80 eV, so the index and the figures that follow from it may be too large."]}}, "run_times": {"this_calculation": ["Our DFT code, PBE DFPT Γ-point phonons, permittivity and Born charges with their ground state (28 atoms, 128 k-points, 512-point k-mesh for the field's response in a reduced basis, spin-polarised): 40 min on 32 vCPUs (AMD EPYC)."]}}